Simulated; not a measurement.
{"material": "amorphous Dy₀.₉Al₀.₁O₁.₀₉N₀.₂₇ on Si", "family": "amorphous insulators on silicon, germanium and other cubic channels", "design": {"channel": "Si", "host": "Dy", "guest": "Al", "share": 0.1, "nitrogen": 0.2}, "what": "one periodic stack of amorphous Dy₀.₉Al₀.₁O₁.₀₉N₀.₂₇ and Si(001), with two interfaces", "formula": "Al5Dy43N16O64Si88", "method": "A stack is periodic, with two abrupt interfaces on Si(001), and has no native oxide, interlayer, hydrogen or fixed charge. The insulator has just enough extra anions to take the electrons of the faces' cut bonds. The insulator was melted and quenched between the faces by the learned potential PET-MAD, with every mass set to 25 u, under restraints that keep the channel whole, its back bonds free of anions, the anions apart and the film unpolarised. Then r²SCAN relaxed it for up to about eight steps at one k-point, with the channel's inner planes held, and lined up the two sides by the potentials at their atoms. The insulator's edges are medians over 6 cells of the glass alone, which PET-MAD quenched and r²SCAN relaxed. They are from PBE0 with 1/ε∞ of exact exchange, in one snapshot of PET-MAD's zero-point and 300 K vibrations. The channel's edges are HSE06's at r²SCAN's lattice, with the valence edge raised as spin–orbit coupling raises r²SCAN's. The code is our DFT code, but for the channel's lattice and spin–orbit shift and the glass's ε∞, which are VASP's.", "check_against_measurements": {"summary": "This method failed its check, against internal photoemission from one group on 12 channels and photoemission from seven groups on silicon. Between channels, a change in the insulator's conduction edge over the channel's valence edge was 0.68 eV off (root mean square), where 0.5 was allowed and predicting no change gives 0.70. A change of insulator was 0.69 eV off for electrons, against 0.64, and 0.87 for holes, against 0.92. Without silica, both were about twice as far off as predicting no change. Against internal photoemission, the conduction edges of insulators other than silica lay 0.5 eV too low on silicon, on average, and 0.5 eV too high on germanium. Barriers for holes were 0.7 eV too high on average, and Al₂O₃'s and HfO₂'s on silicon 0.9 to 2.3 eV too high. Nine of the alloy channels weren't compared, SiGe among them. The channel's gap, which the barrier for electrons subtracts, is unchecked, as are the density, the permittivity and the bonds.", "properties": {}}, "known_limit": "Where our DFT code holds a lanthanide's 4f shell in the core, it uses pslibrary's PAW files with an added f projector. That projector was set by agreement with VASP, so a repeat in VASP isn't wholly independent.", "caveats": ["The potential feels no long-range field, and it sets where the ions near the interface end up, and so the interface's dipole. Melting eight pairs again in r²SCAN moved their mean barriers by up to 0.7 eV, and the standard errors leave that out.", "A stack has a gap if r²SCAN gives it over 0.3 eV at its one k-point. The others are averaged in, and the mean is unsound if they are the majority.", "The learned potential treated Dy as Y. DFT has Dy with its 4f shell in the core, so the edges leave out any 4f levels.", "By our own rule, a cell is partly crystallised if its cations' strongest Bragg peak is over half a perfect crystal's. Glassy ones have 0.15 to 0.4 of it, and some lie between.", "The hybrid's gaps of these glasses can miss those of real films by about 2 eV either way. Silica's is 9.9 eV against a measured 8.9 (Afanas'ev and Stesmans, 2000)."], "against_photoemission": "This very pair wasn't compared. Nitrogen moves the valence edge, and this design may miss by another amount.", "this_stack": {"electron_barrier_ev": 1.798, "hole_barrier_ev": 0.975, "r2scan_gap_at_one_k_point_ev": 0.025}, "mean_of_all_stacks": {"electron_barrier_ev": 1.395, "hole_barrier_ev": 1.377, "percent_with_a_gap": 50.0}, "partly_crystallised": false, "strongest_bragg_peak_of_the_cations": 0.248, "mean_atom_of_the_channel_faces": {"bonds_to_insulator_anions": 1.875, "bonds_to_insulator_cations": 0.0, "bonds_along_the_face": 0.0, "share_with_under_four_bonds": 0.125}, "largest_force_left_ev_angstrom": 0.091, "quench_ps": 13.8, "structure_from_learned_potential": {"lattice_angstrom": [[10.88, 0.0, 0.0], [0.0, 10.88, 0.0], [0.0, 0.0, 32.256]], "sites_fractional": [["Si", 0.0212, 0.0135, 0.4289], ["Si", 0.2347, 0.2184, 0.4265], ["Si", 0.9851, 0.4836, 0.4169], ["Si", 0.278, 0.7678, 0.4267], ["Si", 0.4838, 0.9778, 0.4268], ["Si", 0.7677, 0.2755, 0.4242], ["Si", 0.5112, 0.5101, 0.422], ["Si", 0.7344, 0.7218, 0.4202], ["Si", 0.1333, 0.3678, 0.3817], ["Si", 0.3744, 0.1154, 0.3821], ["Si", 0.1309, 0.8764, 0.3838], ["Si", 0.375, 0.6267, 0.3807], ["Si", 0.6233, 0.3717, 0.3796], ["Si", 0.8794, 0.1244, 0.3841], ["Si", 0.6268, 0.8752, 0.3828], ["Si", 0.8763, 0.6239, 0.3763], ["Si", 0.0004, 0.2483, 0.3389], ["Si", 0.2486, 0.998, 0.338], ["Si", 0.0048, 0.7549, 0.3384], ["Si", 0.2509, 0.5, 0.3386], ["Si", 0.4968, 0.2457, 0.3387], ["Si", 0.7523, 0.0017, 0.34], ["Si", 0.5019, 0.7513, 0.3382], ["Si", 0.7472, 0.4971, 0.3364], ["Si", 0.125, 0.125, 0.2951], ["Si", 0.375, 0.375, 0.2951], ["Si", 0.125, 0.625, 0.2951], ["Si", 0.375, 0.875, 0.2951], ["Si", 0.625, 0.125, 0.2951], ["Si", 0.875, 0.375, 0.2951], ["Si", 0.625, 0.625, 0.2951], ["Si", 0.875, 0.875, 0.2951], ["Si", 0.0, 0.0, 0.253], ["Si", 0.25, 0.25, 0.253], ["Si", 0.0, 0.5, 0.253], ["Si", 0.25, 0.75, 0.253], ["Si", 0.5, 0.0, 0.253], ["Si", 0.75, 0.25, 0.253], ["Si", 0.5, 0.5, 0.253], ["Si", 0.75, 0.75, 0.253], ["Si", 0.125, 0.375, 0.2108], ["Si", 0.375, 0.125, 0.2108], ["Si", 0.125, 0.875, 0.2108], ["Si", 0.375, 0.625, 0.2108], ["Si", 0.625, 0.375, 0.2108], ["Si", 0.875, 0.125, 0.2108], ["Si", 0.625, 0.875, 0.2108], ["Si", 0.875, 0.625, 0.2108], ["Si", 0.0, 0.25, 0.1686], ["Si", 0.25, 0.0, 0.1686], ["Si", 0.0, 0.75, 0.1686], ["Si", 0.25, 0.5, 0.1686], ["Si", 0.5, 0.25, 0.1686], ["Si", 0.75, 0.0, 0.1686], ["Si", 0.5, 0.75, 0.1686], ["Si", 0.75, 0.5, 0.1686], ["Si", 0.125, 0.125, 0.1265], ["Si", 0.375, 0.375, 0.1265], ["Si", 0.125, 0.625, 0.1265], ["Si", 0.375, 0.875, 0.1265], ["Si", 0.625, 0.125, 0.1265], ["Si", 0.875, 0.375, 0.1265], ["Si", 0.625, 0.625, 0.1265], ["Si", 0.875, 0.875, 0.1265], ["Si", 0.9979, 0.0029, 0.0847], ["Si", 0.2491, 0.2538, 0.085], ["Si", 0.0063, 0.499, 0.0825], ["Si", 0.2539, 0.7448, 0.083], ["Si", 0.5004, 0.0001, 0.0828], ["Si", 0.7502, 0.2491, 0.0836], ["Si", 0.5008, 0.4997, 0.0851], ["Si", 0.7464, 0.7537, 0.085], ["Si", 0.1421, 0.3803, 0.0384], ["Si", 0.3755, 0.1348, 0.0428], ["Si", 0.1216, 0.8731, 0.0444], ["Si", 0.3891, 0.6239, 0.0398], ["Si", 0.6173, 0.37, 0.0429], ["Si", 0.8797, 0.131, 0.0408], ["Si", 0.6225, 0.8717, 0.04], ["Si", 0.8781, 0.6333, 0.0452], ["Si", 0.0352, 0.232, 0.9984], ["Si", 0.2318, 0.0191, 0.0053], ["Si", 0.9713, 0.7788, 0.9989], ["Si", 0.312, 0.4656, 0.9951], ["Si", 0.4658, 0.2829, 0.9964], ["Si", 0.7675, 0.9854, 0.0013], ["Si", 0.533, 0.7248, 0.9897], ["Si", 0.7342, 0.517, 0.0088], ["N", 0.5693, 0.2339, 0.85], ["Dy", 0.0277, 0.1454, 0.7924], ["O", 0.2161, 0.6972, 0.4662], ["Dy", 0.2902, 0.0373, 0.6088], ["Dy", 0.0089, 0.7026, 0.8839], ["Al", 0.5939, 0.1293, 0.5779], ["Al", 0.612, 0.5782, 0.651], ["O", 0.5011, 0.0038, 0.7091], ["O", 0.7044, 0.0399, 0.5517], ["O", 0.0245, 0.5356, 0.4625], ["Dy", 0.4048, 0.4057, 0.7139], ["O", 0.9391, 0.9758, 0.7634], ["N", 0.5409, 0.7288, 0.5421], ["O", 0.0192, 0.6924, 0.542], ["O", 0.9578, 0.1963, 0.6583], ["Dy", 0.9748, 0.023, 0.6966], ["Dy", 0.8791, 0.2009, 0.5963], ["Dy", 0.6609, 0.6077, 0.7556], ["N", 0.9268, 0.5218, 0.898], ["O", 0.2932, 0.9582, 0.9642], ["Dy", 0.2598, 0.9073, 0.8473], ["N", 0.8746, 0.8879, 0.9816], ["O", 0.5159, 0.762, 0.7411], ["Dy", 0.8408, 0.4091, 0.6975], ["O", 0.2988, 0.2654, 0.4701], ["O", 0.9308, 0.1762, 0.5289], ["O", 0.2921, 0.5407, 0.9515], ["O", 0.8681, 0.1379, 0.8897], ["O", 0.8301, 0.7853, 0.5916], ["O", 0.7835, 0.5177, 0.5282], ["Dy", 0.6422, 0.8536, 0.5797], ["O", 0.9978, 0.8698, 0.6553], ["N", 0.7949, 0.758, 0.8877], ["Al", 0.5512, 0.066, 0.8461], ["Dy", 0.4057, 0.3421, 0.6071], ["O", 0.3815, 0.872, 0.4412], ["O", 0.1255, 0.1112, 0.9866], ["O", 0.643, 0.4456, 0.8034], ["O", 0.2945, 0.8219, 0.6114], ["N", 0.4728, 0.4668, 0.4711], ["Dy", 0.2546, 0.4881, 0.4878], ["Dy", 0.8718, 0.5876, 0.5844], ["Dy", 0.1548, 0.6026, 0.6789], ["O", 0.2792, 0.5203, 0.7525], ["Dy", 0.9981, 0.741, 0.4806], ["N", 0.2112, 0.2414, 0.5949], ["O", 0.7774, 0.553, 0.6483], ["O", 0.7135, 0.2559, 0.7183], ["Dy", 0.6599, 0.9071, 0.7462], ["Dy", 0.0771, 0.4958, 0.7672], ["Al", 0.9376, 0.4203, 0.939], ["O", 0.5763, 0.5947, 0.8722], ["O", 0.6977, 0.0434, 0.9604], ["O", 0.0759, 0.6794, 0.7355], ["O", 0.8446, 0.5113, 0.7545], ["Dy", 0.4063, 0.6619, 0.5843], ["N", 0.7262, 0.2507, 0.4744], ["N", 0.4107, 0.2478, 0.7667], ["O", 0.6866, 0.2132, 0.6134], ["Dy", 0.3778, 0.6101, 0.8823], ["Dy", 0.1329, 0.4338, 0.5828], ["O", 0.3009, 0.5097, 0.5534], ["O", 0.3948, 0.7481, 0.8321], ["Dy", 0.6288, 0.6062, 0.5003], ["O", 0.9319, 0.3853, 0.5818], ["O", 0.1383, 0.9939, 0.5655], ["O", 0.0482, 0.7124, 0.9619], ["Dy", 0.6908, 0.2162, 0.9084], ["O", 0.7843, 0.7363, 0.4678], ["Dy", 0.903, 0.3755, 0.5054], ["Dy", 0.7302, 0.5884, 0.9182], ["Dy", 0.3213, 0.0762, 0.7359], ["Dy", 0.8334, 0.939, 0.9112], ["O", 0.4952, 0.23, 0.5515], ["O", 0.0372, 0.9321, 0.8903], ["O", 0.8112, 0.4447, 0.972], ["O", 0.2326, 0.0604, 0.6715], ["O", 0.4037, 0.425, 0.8582], ["O", 0.7203, 0.7655, 0.7976], ["Dy", 0.8621, 0.4711, 0.8315], ["Dy", 0.4414, 0.8393, 0.6716], ["O", 0.6393, 0.9855, 0.8841], ["Dy", 0.3518, 0.2414, 0.8364], ["N", 0.9603, 0.9495, 0.4712], ["O", 0.9812, 0.3353, 0.8037], ["O", 0.5104, 0.215, 0.9537], ["O", 0.5454, 0.0541, 0.4647], ["Dy", 0.6135, 0.2434, 0.7788], ["O", 0.7835, 0.7458, 0.7233], ["N", 0.6406, 0.6154, 0.9836], ["O", 0.5102, 0.0224, 0.6095], ["O", 0.126, 0.1236, 0.4454], ["O", 0.5115, 0.509, 0.6149], ["N", 0.3989, 0.0352, 0.8698], ["O", 0.2214, 0.7414, 0.8942], ["O", 0.6103, 0.0326, 0.7966], ["Dy", 0.3246, 0.7263, 0.7619], ["O", 0.043, 0.4252, 0.7005], ["O", 0.1612, 0.1459, 0.8436], ["O", 0.6218, 0.6194, 0.4292], ["N", 0.0017, 0.6266, 0.8191], ["O", 0.2654, 0.925, 0.7788], ["O", 0.881, 0.38, 0.4321], ["O", 0.4433, 0.2542, 0.6666], ["Dy", 0.0603, 0.1281, 0.9026], ["O", 0.3064, 0.7213, 0.6946], ["Dy", 0.6203, 0.7883, 0.852], ["Dy", 0.7923, 0.0595, 0.492], ["Dy", 0.9305, 0.7627, 0.7718], ["Dy", 0.6152, 0.1389, 0.6734], ["O", 0.1087, 0.368, 0.5175], ["Dy", 0.1321, 0.1589, 0.5263], ["Dy", 0.1479, 0.2606, 0.6697], ["O", 0.7645, 0.9835, 0.686], ["O", 0.2661, 0.4356, 0.6561], ["Dy", 0.4821, 0.9905, 0.9342], ["O", 0.5778, 0.5101, 0.7013], ["O", 0.7047, 0.4033, 0.8877], ["O", 0.122, 0.166, 0.735], ["Al", 0.5722, 0.4205, 0.8532], ["Dy", 0.806, 0.7918, 0.6602], ["N", 0.0126, 0.2829, 0.9505], ["Dy", 0.5133, 0.2554, 0.4845], ["Dy", 0.0776, 0.8145, 0.5941], ["O", 0.0623, 0.6087, 0.6185], ["N", 0.5925, 0.7462, 0.64], ["Dy", 0.2507, 0.7516, 0.9588], ["N", 0.4677, 0.7779, 0.9453]]}, "structure_after_r2scan": {"lattice_angstrom": [[10.88, 0.0, 0.0], [0.0, 10.88, 0.0], [0.0, 0.0, 32.256]], "sites_fractional": [["Si", 0.0194, 0.0149, 0.4276], ["Si", 0.2319, 0.2208, 0.4254], ["Si", 0.9829, 0.4844, 0.4173], ["Si", 0.2737, 0.7684, 0.4252], ["Si", 0.4777, 0.9802, 0.4251], ["Si", 0.767, 0.276, 0.4239], ["Si", 0.5087, 0.5124, 0.4218], ["Si", 0.7318, 0.7226, 0.4197], ["Si", 0.1313, 0.3703, 0.3814], ["Si", 0.3712, 0.1178, 0.3807], ["Si", 0.1283, 0.8774, 0.3824], ["Si", 0.3732, 0.6275, 0.3796], ["Si", 0.6219, 0.3729, 0.3793], ["Si", 0.8776, 0.1256, 0.3829], ["Si", 0.6251, 0.877, 0.3825], ["Si", 0.8752, 0.6249, 0.3762], ["Si", 0.0, 0.2491, 0.3385], ["Si", 0.2478, 0.9979, 0.3372], ["Si", 0.0039, 0.7543, 0.338], ["Si", 0.2501, 0.4998, 0.3382], ["Si", 0.4967, 0.2462, 0.3384], ["Si", 0.7513, 0.0015, 0.3395], ["Si", 0.5019, 0.7518, 0.3381], ["Si", 0.7471, 0.4973, 0.3364], ["Si", 0.125, 0.125, 0.2951], ["Si", 0.375, 0.375, 0.2951], ["Si", 0.125, 0.625, 0.2951], ["Si", 0.375, 0.875, 0.2951], ["Si", 0.625, 0.125, 0.2951], ["Si", 0.875, 0.375, 0.2951], ["Si", 0.625, 0.625, 0.2951], ["Si", 0.875, 0.875, 0.2951], ["Si", 0.0, 0.0, 0.253], ["Si", 0.25, 0.25, 0.253], ["Si", 0.0, 0.5, 0.253], ["Si", 0.25, 0.75, 0.253], ["Si", 0.5, 0.0, 0.253], ["Si", 0.75, 0.25, 0.253], ["Si", 0.5, 0.5, 0.253], ["Si", 0.75, 0.75, 0.253], ["Si", 0.125, 0.375, 0.2108], ["Si", 0.375, 0.125, 0.2108], ["Si", 0.125, 0.875, 0.2108], ["Si", 0.375, 0.625, 0.2108], ["Si", 0.625, 0.375, 0.2108], ["Si", 0.875, 0.125, 0.2108], ["Si", 0.625, 0.875, 0.2108], ["Si", 0.875, 0.625, 0.2108], ["Si", 0.0, 0.25, 0.1686], ["Si", 0.25, 0.0, 0.1686], ["Si", 0.0, 0.75, 0.1686], ["Si", 0.25, 0.5, 0.1686], ["Si", 0.5, 0.25, 0.1686], ["Si", 0.75, 0.0, 0.1686], ["Si", 0.5, 0.75, 0.1686], ["Si", 0.75, 0.5, 0.1686], ["Si", 0.125, 0.125, 0.1265], ["Si", 0.375, 0.375, 0.1265], ["Si", 0.125, 0.625, 0.1265], ["Si", 0.375, 0.875, 0.1265], ["Si", 0.625, 0.125, 0.1265], ["Si", 0.875, 0.375, 0.1265], ["Si", 0.625, 0.625, 0.1265], ["Si", 0.875, 0.875, 0.1265], ["Si", 0.9961, 0.0026, 0.0844], ["Si", 0.2479, 0.2538, 0.0843], ["Si", 0.0055, 0.4987, 0.0822], ["Si", 0.2519, 0.7464, 0.0828], ["Si", 0.4986, 0.0004, 0.0825], ["Si", 0.7491, 0.2491, 0.0835], ["Si", 0.5, 0.5008, 0.0847], ["Si", 0.746, 0.7533, 0.0846], ["Si", 0.1379, 0.3787, 0.0369], ["Si", 0.3729, 0.1324, 0.0417], ["Si", 0.1174, 0.871, 0.0437], ["Si", 0.3858, 0.6255, 0.0394], ["Si", 0.6143, 0.3678, 0.0426], ["Si", 0.8759, 0.1286, 0.0403], ["Si", 0.619, 0.8705, 0.0397], ["Si", 0.8758, 0.6311, 0.0445], ["Si", 0.0289, 0.2289, 0.9972], ["Si", 0.2267, 0.0171, 0.0041], ["Si", 0.9677, 0.7751, 0.9978], ["Si", 0.3095, 0.4645, 0.9948], ["Si", 0.4625, 0.2811, 0.9957], ["Si", 0.7643, 0.9831, 0.9995], ["Si", 0.528, 0.7254, 0.9882], ["Si", 0.7294, 0.5163, 0.0082], ["N", 0.5528, 0.2264, 0.8492], ["Dy", 0.0019, 0.1314, 0.7935], ["O", 0.2104, 0.6983, 0.4643], ["Dy", 0.2813, 0.0348, 0.6084], ["Dy", 0.9964, 0.6911, 0.8823], ["Al", 0.5867, 0.1309, 0.5775], ["Al", 0.5927, 0.5768, 0.6513], ["O", 0.4814, 0.999, 0.7084], ["O", 0.7012, 0.0426, 0.5526], ["O", 0.022, 0.5368, 0.4626], ["Dy", 0.3872, 0.3966, 0.7123], ["O", 0.9111, 0.9619, 0.7637], ["N", 0.5312, 0.7299, 0.5414], ["O", 0.0068, 0.6976, 0.5431], ["O", 0.9494, 0.1726, 0.6542], ["Dy", 0.9491, 0.0115, 0.6976], ["Dy", 0.8653, 0.1941, 0.595], ["Dy", 0.6305, 0.6026, 0.7581], ["N", 0.915, 0.5119, 0.8964], ["O", 0.284, 0.9558, 0.9623], ["Dy", 0.2444, 0.896, 0.848], ["N", 0.8701, 0.8838, 0.9804], ["O", 0.4874, 0.7553, 0.7394], ["Dy", 0.8121, 0.4139, 0.6994], ["O", 0.2963, 0.2692, 0.4683], ["O", 0.9259, 0.1731, 0.5282], ["O", 0.289, 0.5371, 0.9505], ["O", 0.8605, 0.1286, 0.8836], ["O", 0.8082, 0.7796, 0.5919], ["O", 0.778, 0.519, 0.5274], ["Dy", 0.626, 0.8548, 0.5812], ["O", 0.9774, 0.8612, 0.6558], ["N", 0.7819, 0.7485, 0.8866], ["Al", 0.5377, 0.0589, 0.8453], ["Dy", 0.3948, 0.3369, 0.6066], ["O", 0.3768, 0.8729, 0.4391], ["O", 0.1214, 0.1102, 0.9858], ["O", 0.6188, 0.4362, 0.8023], ["O", 0.2823, 0.8189, 0.611], ["N", 0.4695, 0.4696, 0.4704], ["Dy", 0.2473, 0.4871, 0.4889], ["Dy", 0.8621, 0.5861, 0.5851], ["Dy", 0.136, 0.5903, 0.6802], ["O", 0.2497, 0.5159, 0.7454], ["Dy", 0.9935, 0.7415, 0.4816], ["N", 0.2037, 0.233, 0.5914], ["O", 0.7584, 0.5536, 0.6478], ["O", 0.6958, 0.2516, 0.7175], ["Dy", 0.6358, 0.8992, 0.7459], ["Dy", 0.0514, 0.4859, 0.7659], ["Al", 0.9294, 0.4154, 0.9386], ["O", 0.5594, 0.5842, 0.873], ["O", 0.6946, 0.0406, 0.9585], ["O", 0.0335, 0.6629, 0.7319], ["O", 0.8196, 0.5127, 0.7565], ["Dy", 0.397, 0.6618, 0.5845], ["N", 0.7244, 0.2481, 0.4732], ["N", 0.3887, 0.2414, 0.7655], ["O", 0.6759, 0.2117, 0.6141], ["Dy", 0.3613, 0.5972, 0.8818], ["Dy", 0.1244, 0.4277, 0.5842], ["O", 0.2893, 0.5101, 0.5535], ["O", 0.3781, 0.7358, 0.8311], ["Dy", 0.6248, 0.6101, 0.5004], ["O", 0.922, 0.38, 0.5801], ["O", 0.1262, 0.989, 0.5664], ["O", 0.0428, 0.7069, 0.9611], ["Dy", 0.6847, 0.2062, 0.9059], ["O", 0.781, 0.7367, 0.4671], ["Dy", 0.8982, 0.3743, 0.5067], ["Dy", 0.7184, 0.5782, 0.9173], ["Dy", 0.3002, 0.0657, 0.7369], ["Dy", 0.8253, 0.9303, 0.9091], ["O", 0.493, 0.2341, 0.5502], ["O", 0.0267, 0.924, 0.8887], ["O", 0.8028, 0.4432, 0.971], ["O", 0.2279, 0.0585, 0.6712], ["O", 0.386, 0.415, 0.8565], ["O", 0.6889, 0.7599, 0.798], ["Dy", 0.8425, 0.4595, 0.8311], ["Dy", 0.4161, 0.834, 0.673], ["O", 0.6301, 0.9824, 0.8829], ["Dy", 0.3351, 0.2312, 0.8359], ["N", 0.9574, 0.9494, 0.4691], ["O", 0.9543, 0.3228, 0.8003], ["O", 0.5057, 0.2136, 0.9526], ["O", 0.5334, 0.0582, 0.4633], ["Dy", 0.5924, 0.2372, 0.7778], ["O", 0.751, 0.7348, 0.7233], ["N", 0.6349, 0.6149, 0.9835], ["O", 0.4977, 0.0249, 0.6068], ["O", 0.124, 0.1244, 0.4429], ["O", 0.4941, 0.5062, 0.6151], ["N", 0.3868, 0.0237, 0.8691], ["O", 0.2089, 0.7334, 0.8938], ["O", 0.5908, 0.031, 0.7948], ["Dy", 0.3013, 0.7193, 0.7624], ["O", 0.0143, 0.4105, 0.6993], ["O", 0.1456, 0.1387, 0.8414], ["O", 0.6182, 0.622, 0.428], ["N", 0.9864, 0.6149, 0.8178], ["O", 0.2449, 0.9138, 0.7792], ["O", 0.8801, 0.3795, 0.4315], ["O", 0.4364, 0.2538, 0.665], ["Dy", 0.0495, 0.1203, 0.9011], ["O", 0.2699, 0.7292, 0.6957], ["Dy", 0.5996, 0.7809, 0.855], ["Dy", 0.7921, 0.0591, 0.4932], ["Dy", 0.9005, 0.7475, 0.772], ["Dy", 0.6002, 0.132, 0.6731], ["O", 0.1028, 0.3665, 0.5174], ["Dy", 0.1276, 0.1567, 0.5283], ["Dy", 0.1256, 0.2476, 0.6717], ["O", 0.7436, 0.9733, 0.6855], ["O", 0.2448, 0.422, 0.6544], ["Dy", 0.473, 0.9901, 0.9337], ["O", 0.5599, 0.5058, 0.7011], ["O", 0.6933, 0.3942, 0.8849], ["O", 0.0955, 0.1472, 0.7345], ["Al", 0.5554, 0.4083, 0.853], ["Dy", 0.7878, 0.782, 0.661], ["N", 0.9994, 0.2742, 0.9489], ["Dy", 0.5106, 0.2584, 0.4843], ["Dy", 0.0702, 0.8113, 0.5968], ["O", 0.0498, 0.6023, 0.6182], ["N", 0.5677, 0.743, 0.6392], ["Dy", 0.2433, 0.7486, 0.9578], ["N", 0.4631, 0.7787, 0.9439]]}, "definitions": "The barrier for holes is the channel's valence edge less the insulator's, and that for electrons is the insulator's conduction edge less the channel's. By our own rule, the glass's valence edge passes over one filled level for every 20 anions, which in oxides usually puts it 0.2 to 0.7 eV under the highest, and with nitrogen can put it further. Its conduction edge passes over up to as many empty levels that are spread over fewer than ten atoms.", "run_times": ["r²SCAN and HSE06 on the channel's crystal in our DFT code (8 atoms): 26 s on 16 vCPUs (Intel Xeon).", "melt, quench and vibrations of the glass with PET-MAD, 6 runs (97 atoms): 771 to 2,212 s each on 4 vCPUs (AMD EPYC, Intel Xeon).", "r²SCAN relaxation of the glass in our DFT code, 6 runs (97 atoms): 201 to 434 s each on 16 vCPUs (Intel Xeon).", "levels of the glass in our DFT code, once with HSE06 and twice with dielectric-dependent PBE0, 6 runs (97 atoms): 341 to 575 s each on 16 vCPUs (AMD EPYC, Intel Xeon).", "melt and quench of the insulator on the channel with PET-MAD, 10 runs (216 atoms): 539 to 1,076 s each on 16 vCPUs (AMD EPYC, Intel Xeon).", "r²SCAN relaxation of the stack in our DFT code, 10 runs (216 atoms): 137 to 373 s each on 16 vCPUs (AMD EPYC, Intel Xeon)."]}